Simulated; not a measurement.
{"formula": "CuClF4", "space_group": "P2/c", "property": "band gap", "method": {"name": "HSE06, without phonons or spin–orbit coupling", "program": "dft", "known_error": "In our tests on 44 magnetic insulators of 3d metals, HSE06 missed the measured gap, mostly an edge of absorption, by 0.7 eV on average, and was usually too wide."}, "notes": ["Whether the gap is direct is judged in the zone of the magnetic cell, which is twice as large as the crystal's primitive cell and folds its bands.", "The remaining notes are on the crystal's structure and ground state.", "r²SCAN+rVV10 can choose the wrong magnetic order, or give one to a crystal that really has none."], "structure": {"cell": {"a": 6.152, "b": 5.967, "c": 5.025, "beta": 110.21}, "sites": [["Cu", "2e", 0, 0.1181, 0.25], ["Cl", "2f", 0.5, 0.3264, 0.25], ["F", "4g", 0.1795, 0.1029, 0.64], ["F", "4g", 0.1844, 0.3508, 0.1736]], "relaxed_in": "r²SCAN+rVV10", "starting_structure": "a calculated one from the Alexandria database"}, "values": {"band_gap_eV": 1.46, "gap_type": "direct", "least_direct_gap_eV": 1.46}, "ground_state": {"method": "r²SCAN+rVV10", "program": "dft", "energy_above_hull_meV_per_atom": 88, "band_gap_eV": 0.64, "magnetic_order": "antiferromagnetic"}, "notes_on_the_results": {"notes": ["The remaining notes are on the crystal's structure and ground state.", "The crystal's relaxation began in space group P-1 with 12 atoms in the primitive cell, and ended within 0.03 Å of the higher symmetry of space group P2/c."]}, "run_times": {"this_property": ["HSE06 single point with band energies (24 atoms, 24 k-points, bands at 11 k-points, spin-polarised): 2.1 min on 16 vCPUs (Intel Xeon)."]}}